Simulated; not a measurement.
{"formula": "InF3", "space_group": "R-3c", "property": "point defect", "of": {"defect": "interstitial Cu"}, "method": {"name": "r²SCAN supercell at one k-point, searched from several starting structures in PBEsol, relaxed in VASP, given its energies by single points in our DFT code, corrected for its size, and set against HSE06's band edges", "program": "VASP 6.6.1 for the supercells' structures, with our DFT code for their energies, our DFT code for the band edges and the permittivity, and pydefect 0.10.1 for the correction", "known_error": "Twenty-nine levels of Ti to Cu, nearly all in tetrahedral semiconductors, were 0.2 eV from measured ones on average, but both in gaps of over 3.5 eV were 0.8 too high; formation energies were 0.5 eV off for Schottky and Frenkel pairs, nearly all in halides, and a like calculation of neutral oxygen vacancies was 0.8 eV off. All those tests but the oxygen vacancies' had VASP's energies for the supercells, and not our DFT code's. The cells weren't relaxed again in our DFT code, which would usually change the energies only slightly. A capture's relaxation and emission peak are more sensitive to that."}, "notes": ["Charges from +3 to −1 were calculated, in a supercell of 64 atoms whose images lie 10.6 Å apart. There, at one mean-value k-point, away from Γ, VASP relaxed 13 defect structures with PBEsol, and then, with r²SCAN, the best at each charge that the defect held. A relaxation stops, often at its first step in the second functional, once it is predicted to gain under 4 meV more in the first or 8 meV in the second, and that gain is counted. One that runs out of steps may have up to 50 meV left. The size correction (after Kumagai and Oba) uses a static permittivity of 5.8 to 6.5 by axis.", "Where Cu has a partly filled d or f shell, its levels are less sure, since r²SCAN misplaces such a shell.", "The remaining notes are on the crystal's structure and ground state.", "The gap of a halide in r²SCAN is typically 25 to 35% too narrow, by our tests."], "caution": "Some of these results are doubtful; see the notes after them.", "values": {"host_band_gap_eV": 6.45, "stable_charges": [3, 2, 1, 0], "further_charges_may_be_stable": true, "transition_levels": [{"charges": "+3/+2", "above_valence_band_eV": 0.88, "below_conduction_band_eV": 5.58}, {"charges": "+2/+1", "above_valence_band_eV": 3.74, "below_conduction_band_eV": 2.72}, {"charges": "+1/0", "above_valence_band_eV": null, "below_conduction_band_eV": null}], "formation_energy_with_fermi_level_at_valence_band_top_eV": {"+3": -8.18, "+2": -7.3, "+1": -3.56, "0": null}, "formation_energy_with_fermi_level_in_mid_gap_eV": -0.85, "growth_for_these_energies": {"favours_the_defect": "most", "chemical_potentials_from_elements_at_0_K_eV": {"Cu": 0.0}, "in_equilibrium_with": ["elemental Cu"]}, "unpaired_electrons": {"+3": 2, "+2": 1, "+1": 0}, "capture_of_a_carrier": {"charge_before": 1, "captures": "hole", "zero_phonon_line_eV": 3.74, "relaxation_energy_eV": null, "mean_phonon_energy_meV": null, "huang_rhys_factor": null, "classical_barrier_to_nonradiative_capture_eV": null, "emission_peak_if_radiative_eV": null, "emission_width_at_300_K_eV": null}}, "structure": {"cell": {"a": 5.294, "c": 14.604}, "sites": [["In", "6b", 0, 0, 0], ["F", "18e", 0.3667, 0, 0.25]], "relaxed_in": "r²SCAN", "starting_structure": "a measured one from the Crystallography Open Database"}, "ground_state": {"method": "r²SCAN", "program": "our DFT code", "energy_above_hull_meV_per_atom": 0, "magnetic_order": "none"}, "notes_on_the_results": {"notes": ["Aligned by the mean electrostatic potential, HSE06's valence-band top lies 0.97 eV below r²SCAN's, and its conduction-band bottom 0.35 eV above r²SCAN's, whose gap is 5.13 eV with the supercell's settings. Unless it is said below, a deep level stays put while those edges move, so its depth changes by that edge's shift.", "The formation energies and levels are from single points in our DFT code with r²SCAN, at the same k-point, on the structures that VASP relaxed: the perfect cell's and the defect's at charges of +3, +2 and +1. The elements' energies are our DFT code's too, as the chemical potentials are. The structures, the spins, the orbitals that decide which states count, the band masses and the relaxation that follows a capture are VASP's. So are r²SCAN's own gap and band edges above, and the energy by which the perfect crystal traps a carrier, which therefore compares only roughly with the energies here. Any other structure's energy is VASP's, plus the two codes' difference at the nearest of those charges.", "The level (+1/0) isn't settled: at a charge of 0, not every starting structure settled in the search for a distortion that traps its electron. It isn't known whether the defect can turn negative.", "At a charge of +1, it has 3 F at 2.01 to 2.10 Å. At a charge of +2, with one unpaired electron and 80% of the atoms' spin on one Cu, it has 6 F at 1.93 to 2.25 Å. At a charge of +3, with two unpaired electrons and 58% of the atoms' spin on one Cu, it has 6 F at 1.92 Å.", "At a charge of +1 the defect can capture a hole from the valence-band top, which frees 3.74 eV. The energy that the atoms then give to phonons is uncertain, since before they move the captured carrier may lie partly in a band, so it isn't given, and nor is what follows from it. Any error in HSE06's gap passes into these energies. Transitions within Cu's own d or f shells weren't calculated. The hole is taken from its band's edge, though by this method it first traps itself in this crystal, by 1.75 eV, which would lower the zero-phonon line by as much.", "These further numbers aren't settled. With a calculated band mass of 0.5 free-electron masses, a hydrogen-like model would bind the electron at a charge of 0 by roughly 0.19 eV.", "These numbers aren't settled, and are only for information. With the Fermi level at the valence-band top, the formation energy came out at 2.70 eV or less at a charge of 0. A bound isn't a run's energy, but that of the next charge with a weakly bound carrier added.", "With the Fermi level less than 3.65 eV above the valence-band top its energy is below zero, so it would form until it had pushed the Fermi level back.", "The size correction reaches 3.2 eV, so the energy at a charge of +3 and +2 is less sure. The level (+3/+2) lies inside r²SCAN's own valence band, and would leave the gap if it moved with that edge to HSE06's. By this method, the last hole at a charge of +3 is bound hardly more deeply, if at all, than one that traps itself in the perfect crystal, which gains 1.75 eV with its self-interaction avoided. So it may belong or pass to the host, and that charge may not be stable. No charge more positive than +3 was calculated, though it may reach one, so a level may be missing, and the formation energy too high. Each charge's spin was chosen at a k-point that splits degenerate levels, and in PBEsol unless another came close there, so a higher one may be the true one. Only its likeliest places were calculated, so a lower one may have been missed. Only the nearest neighbours are listed, so longer bonds may be left out. HSE06 often makes so wide a gap too narrow, by a few tenths of an eV or, in the widest, by over 2 eV, so levels may lie further from one edge or both than is given, and one just inside the true gap may be missed. The edges' error also passes into the formation energies of charged states, and of those with a shallow or localised carrier."]}, "run_times": {"this_property": ["Our DFT code, r²SCAN single point (8 atoms, 108 k-points): 9 s on 4 vCPUs (Intel Xeon Platinum 8375C).", "Our DFT code, HSE06 single point with band energies (8 atoms, 50 k-points, bands at 2 k-points): 12 s on 16 vCPUs (AMD EPYC).", "Our DFT code, r²SCAN single point with band energies (8 atoms, 196 k-points, bands at 4 k-points): 7 s on 4 vCPUs (AMD EPYC).", "Our DFT code, r²SCAN DFPT Γ-point phonons, permittivity and Born charges with their ground state (8 atoms, 108 k-points, further k-points of its own for the field's response): 16 s on 16 vCPUs (AMD EPYC).", "pydefect, finite-size charge corrections, 18 runs: 2 to 3 s each on 4 vCPUs, summing to 42 s.", "Our DFT code, r²SCAN single point, 4 runs (1 k-point): from 11 s (64 atoms) to 71 s (65 atoms, spin-polarised, charged cell) on 4 vCPUs (Intel Xeon), summing to 3.2 min.", "Its runs, timed or not, include those on the perfect crystal, and any on an element, but not those behind its hull of competing phases."]}}